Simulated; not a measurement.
{"formula": "AgScSnS3", "space_group": "Pnma", "property": "orbital make-up of the electronic states", "method": {"name": "r²SCAN, with Löwdin's projections of the states", "program": "our DFT code", "known_error": "In our tests on 61 crystals, our DFT code and VASP agreed within 0.05 eV on a centre and 1 point on a share nine times in ten, but another choice of orbitals often changes a share by 10 to 60% of itself, and typically moves a centre by 0.1 eV, or by 0.3 for an early metal's d and 0.7 for a metal's p."}, "notes": ["Our DFT code projects the states on free atoms' orbitals, made orthogonal by Löwdin's method, and our own script averages over energy, so counts and shares are approximate.", "A shell's centre is the mean energy of the middle 80% of its filled states, over all its element's atoms, and its marks are the means around their 10% and 90% points. Its count includes its share of the bonds, so a formally empty shell has one too.", "Energies are from the valence-band top, and states are counted down to −12 eV, or −17 for Sc 3d, Sn 5s, Sn 5p and S 3p. A shell may have gaps between its marks, so its centre is a mean and needn't be a level. Weight in a distant band can pull a mark far out, and the centre too.", "The shares of the highest filled and the lowest empty state are means over any states that are degenerate with them. Those within 0.3 eV can differ, since a flatter band nearby can outweigh that state.", "The rest of the states lies in shells that aren't named, such as most elements' outer s, or in no orbital, as between the atoms. Most metals' empty p shells aren't projected on, so their neighbours' counts and shares take in part of that weight.", "The d shell of Sc is wide enough to take in part of the neighbours' states, so its weight in the filled states can be too high.", "These states are calculated without spin–orbit coupling, which would split Sn 5p.", "The remaining notes are on the crystal's structure and ground state.", "r²SCAN puts Cu's and Ag's filled d levels too high, so such a compound's gap is typically 0.6 to 1.1 eV too narrow, and can close."], "values": {"filled_shells": {"Ag 4d": {"electrons_per_atom": 9.8, "centre_eV": -3.76, "lower_mark_eV": -4.8, "upper_mark_eV": -2.2}, "Sc 3d": {"electrons_per_atom": 1.6, "centre_eV": null, "lower_mark_eV": null, "upper_mark_eV": -1.0}, "Sn 5s": {"electrons_per_atom": 1.7, "centre_eV": -5.98, "lower_mark_eV": -10.4, "upper_mark_eV": -0.7}, "Sn 5p": {"electrons_per_atom": 2.0, "centre_eV": null, "lower_mark_eV": null, "upper_mark_eV": -0.9}, "S 3p": {"electrons_per_atom": 4.8, "centre_eV": -2.95, "lower_mark_eV": -5.3, "upper_mark_eV": -1.2}}, "shares_within_0.3_eV_of_the_valence_band_top_percent": {"S 3p": 49, "Ag 4d": 16, "Sc 3d": 11, "Sn 5s": 10, "Sn 5p": 9, "the rest": 5}, "shares_within_0.3_eV_of_the_conduction_band_bottom_percent": {"Sc 3d": 33, "Sn 5p": 28, "S 3p": 18, "Ag 4d": 2, "Sn 5s": 1, "the rest": 18}, "shares_of_the_highest_filled_state_percent": {"S 3p": 49, "Ag 4d": 16, "Sc 3d": 13, "Sn 5p": 9, "Sn 5s": 8, "the rest": 5}, "shares_of_the_lowest_empty_state_percent": {"Sn 5p": 37, "Sc 3d": 24, "S 3p": 20, "Ag 4d": 2, "the rest": 17}}, "structure": {"cell": {"a": 11.81, "b": 3.71, "c": 12.236}, "sites": [["Ag", "4c", 0.1932, 0.25, 0.1048], ["Sc", "4c", 0.4838, 0.25, 0.8599], ["Sn", "4c", 0.3342, 0.25, 0.4107], ["S", "4c", 0.0131, 0.25, 0.207], ["S", "4c", 0.2643, 0.25, 0.7991], ["S", "4c", 0.3953, 0.25, 0.052]], "relaxed_in": "r²SCAN", "starting_structure": "a calculated one from the Open Quantum Materials Database"}, "ground_state": {"method": "r²SCAN", "program": "our DFT code", "energy_above_hull_meV_per_atom": 70, "magnetic_order": "none"}, "notes_on_the_results": {"notes": ["Part of Sc 3d lies far down, among the s bands, which pull its lower mark down to −9.5 eV, and can pull its centre too, which comes out at −3.04 eV, so neither is given as a value.", "Part of Sn 5p lies far down, among the s bands, which pull its lower mark down to −12.2 eV, and can pull its centre too, which comes out at −4.13 eV, so neither is given as a value."]}, "run_times": {"this_property": ["Our DFT code, r²SCAN single point with density of states (24 atoms, 63 k-points, 375-point k-mesh for the density of states): 40 s on 16 vCPUs (AMD EPYC)."]}}